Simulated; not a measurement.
{"formula": "Zn2Ga3", "space_group": "P-3m1", "property": "Bader charges", "method": {"name": "r²SCAN, with Bader's analysis of the density", "program": "our DFT code", "known_error": "In our tests on over 100 crystals, our DFT code's and VASP's mean charges of an element differed by 0.01 e in the median, and by about 0.3 e at most, in perchlorates, where our DFT code's match a calculation with all the electrons."}, "notes": ["Sites are numbered by element in the order of the structure's list, and are given only where an element's atoms differ by 0.05 e or more.", "A Bader charge is not an oxidation state: in a salt it's usually smaller, and in an alloy it also counts how the atoms share the space.", "Our own script averages the atoms' charges, and gives any maximum of the density on a bond between two like atoms of a non-metal or metalloid to those atoms.", "Electrons between the atoms, as in an electride, count as an atom's unless the density has a maximum there."], "values": {"mean_charges_e": {"Zn": -0.03, "Ga": 0.02}, "charges_of_unlike_sites_e": {"Ga1": -0.06, "Ga2": 0.06}, "mean_basin_volumes_Å3": {"Zn": 15.9, "Ga": 19.0}}, "structure": {"cell": {"a": 4.131, "c": 6.014}, "sites": [["Zn", "2d", "1/3", "2/3", 0.1885], ["Ga", "1a", 0, 0, 0], ["Ga", "2d", "1/3", "2/3", 0.6307]], "relaxed_in": "r²SCAN", "starting_structure": "a calculated one from the Alexandria database"}, "ground_state": {"method": "r²SCAN", "program": "our DFT code", "energy_above_hull_meV_per_atom": 120, "magnetic_order": "none"}, "notes_on_the_results": {"notes": ["The remaining notes are on the crystal's structure and ground state.", "Another structure of this formula, one from Alexandria in space group C2/m, lies 19 meV per atom below the crystal."]}, "run_times": {"this_property": ["Our DFT code, r²SCAN single point with Bader charges (5 atoms, 1,152 k-points): 19 s on 4 vCPUs (Intel Xeon)."]}}